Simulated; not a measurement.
{"formula": "Sr5RhAu2", "space_group": "C2/c", "property": "Mössbauer parameters", "of": {"nucleus": "197Au"}, "method": {"name": "r²SCAN", "program": "dft", "known_error": "Those of linear gold(I) were 11 to 38% too small, and those of square-planar gold(III) up to 1.9 mm/s off, most of all where the measured one is near zero."}, "notes": ["Spin–orbit coupling is left out, which can move the gradients at and beside Au. In our tests it moved some heavy elements' by next to nothing, and Bi's in Bi₂Se₃ by over half.", "The line was fitted to shifts from −1.47 to +2.45 mm/s, so one outside that range may be further off."], "structure": {"cell": {"a": 17.812, "b": 7.472, "c": 8.237, "beta": 96.53}, "sites": [["Sr", "4e", 0, 0.0724, 0.25], ["Sr", "8f", 0.0958, 0.3917, 0.921], ["Sr", "8f", 0.2167, 0.0764, 0.3102], ["Rh", "4c", 0.25, 0.25, 0], ["Au", "8f", 0.0988, 0.2116, 0.572]], "relaxed_in": "r²SCAN", "starting_structure": "a calculated one from the Alexandria database"}, "values": {"sites": {"Au": {"isomer_shift_mm_per_s": null, "quadrupole_splitting_mm_per_s": -0.88, "Vzz_1e21_V_per_m2": -7.82, "asymmetry": 0.6, "Vzz_axis": "at 86° to its shortest bond (to Sr)"}}}, "ground_state": {"method": "r²SCAN", "program": "dft", "energy_above_hull_meV_per_atom": 30, "magnetic_order": "none"}, "notes_on_the_results": {"notes": ["The parameters are for atoms at rest. Velocities are for the γ ray of 77.3 keV. The splitting has the sign of eQVzz, for the ground level's tabulated quadrupole moment Q of +547 mb (Stone, IAEA, INDC(NDS)-0833, 2021).", "At Au the isomer shift comes out as +7.30 mm/s.", "By Löwdin's projections in the DFT code, Au's d orbitals hold 9.71 electrons, and dxy + dx²−y² − (dxz + dyz)/2 − dz² is −0.01, with z along the axis of Vzz. These counts move charge from anions to cations, so they compare only between sites with like neighbours, and to about 0.03 electron. A positive imbalance makes Vzz more positive, but uneven p orbitals, which aren't counted, often outweigh it.", "The isomer shift is against a source in Pt, from the density at the nucleus by a straight line that is fitted to the measured shifts of 12 sites. It misses those by nearly a fifth of their range, so the shift isn't given as a value."]}, "run_times": {"this_property": ["r²SCAN single point with electric field gradients (16 atoms, 384 k-points): 3.1 min on 16 vCPUs (Intel Xeon).", "r²SCAN single point with electric field gradients on a coarser k-mesh as a check (16 atoms, 162 k-points): 78 s on 4 vCPUs (Intel Xeon).", "r²SCAN single point (16 atoms, 162 k-points): 33 s on 16 vCPUs (AMD EPYC).", "Together these used 64 vCPU-minutes."]}}